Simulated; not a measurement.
{"formula": "MnAu2Sn6", "space_group": "Immm", "property": "relaxed structure and formation energy", "method": {"name": "r²SCAN", "program": "dft", "known_error": "On magnetic metals in our tests, it missed measured formation enthalpies by 0.08 eV per atom and volumes by 2% on average. Its competing phases and elements may have used any of our builds. Put on one zero, their energies agreed within 0.13 meV per atom in nine of ten, but about one magnetic run in fifty ended in another state."}, "notes": ["The values with spin–orbit coupling rest on a further run, with no atom moved and the spins started along c. All the others leave it out.", "The hull is built from a list of measured and predicted phases of these elements, in the same method. Most of those were relaxed by a learned potential and then loosely by DFT, which in a few left the potential's cell as it was.", "In our tests the cohesive energies of 22 transition metals missed by 0.4 eV per atom on average, and a compound carries its elements' errors in proportion.", "The states at the Fermi level are averaged over about 0.1 eV.", "A label such as Sn1 counts that element's sites, in the structure's order.", "The formation energy is relative to antiferromagnetic δ-Mn (lower in r²SCAN than its usual form), fcc Au and grey Sn.", "Our list of phases has no other structure of this formula, so none was compared.", "r²SCAN puts grey tin, the reference for Sn, about 0.1 eV per atom too far below white tin, the metal (against the real difference in Mehl et al., arXiv:2010.07168). So a metal's formation energy can be about 0.1 eV too high for each Sn atom, as our fit to measured intermetallics also finds, with a wide scatter. That changes its energy above the hull only where elemental Sn is a competing phase.", "r²SCAN can give a metal moments that are too large, or that the real one lacks, and can choose the wrong order."], "values": {"formation_energy_eV_per_atom": -0.022, "energy_above_hull_meV_per_atom": 96, "cohesive_energy_eV_per_atom": 3.31, "band_gap_eV": 0.0, "states_at_fermi_level_per_eV_per_atom": 0.36, "unenhanced_sommerfeld_coefficient_mJ_per_K2_per_mol_of_atoms": 0.84, "density_g_per_cm3": 8.72, "volume_Å3_per_atom": 24.57, "magnetic_order": "ferromagnetic", "kind_of_order_is_decided_in_this_method": true, "net_moment_μB_per_formula_unit": 3.55, "formation_energy_with_spin_orbit_eV_per_atom": -0.026, "band_gap_with_spin_orbit_eV": 0.0, "states_at_fermi_level_with_spin_orbit_per_eV_per_atom": 0.37, "dimensions_of_bonding": 3, "is_polar": false, "nearest_neighbours_Å": {"Au–Sn": 2.84, "Mn–Sn": 2.85}, "neighbours": {"Mn": "8 Sn (4 at 2.85 and 4 at 2.88 Å) [cube]", "Au": "8 Sn (4 at 2.84, 2 at 2.90 and 2 at 3.04 Å) [cube]", "Sn1": "2 Mn at 2.85 Å, 2 Au at 3.04 Å and 6 Sn (1 at 3.07, 4 at 3.30 and 1 at 3.53 Å)", "Sn2": "3 Au (2 at 2.84 and 1 at 2.90 Å), 1 Mn at 2.88 Å and 6 Sn (1 at 3.13, 2 at 3.30 and 3 at 3.47 Å)"}, "lowest_mixture_of_other_formulas": [{"formula": "Sn", "share_of_atoms": 0.389}, {"formula": "MnAuSn", "space_group": "F-43m", "share_of_atoms": 0.333, "formation_energy_eV_per_atom": -0.258, "structure_is_from": "the Materials Project"}, {"formula": "Au2Sn3", "space_group": "Pnma", "share_of_atoms": 0.278, "formation_energy_eV_per_atom": -0.115, "structure_is_from": "our own calculations"}], "energy_above_that_mixture_meV_per_atom": 96}, "structure": {"cell": {"a": 4.482, "b": 6.601, "c": 14.951}, "sites": [["Mn", "2a", 0, 0, 0], ["Au", "4i", 0, 0, 0.3248], ["Sn", "4h", 0, 0.2328, 0.5], ["Sn", "8l", 0, 0.2373, 0.1615]], "relaxed_in": "r²SCAN", "before_relaxation": {"source": "a calculated one from the Alexandria database", "space_group": "Immm", "cell": {"a": 4.656, "b": 6.633, "c": 14.443}, "sites": [["Mn", "2a", 0, 0, 0], ["Au", "4i", 0, 0, 0.3317], ["Sn", "4h", 0, 0.2566, 0.5], ["Sn", "8l", 0, 0.2406, 0.1608]]}}, "notes_on_the_results": {"notes": ["DFT reaches this structure both by itself and after a learned potential has taken the relaxation's first steps. No distortion of lower symmetry was looked for, except any that an order of spins or orbitals brings, so the crystal may be unstable against one."]}, "run_times": {"relaxation_and_ground_state": ["The learned potential PET-OMat, first guess at the structure, which DFT may not use (9 atoms): 12 s on 4 vCPUs (Intel Xeon).", "r²SCAN single point, 6 runs (9 atoms, spin-polarised): from 9 s (48 k-points) to 40 s (240 k-points, light settings) on 4 vCPUs (Intel Xeon), summing to 2.4 min.", "r²SCAN single point, 8 runs (spin-polarised): from 16 s (18 atoms, 120 k-points, light settings) to 78 s (36 atoms, 96 k-points) on 16 vCPUs (Intel Xeon), summing to 3.9 min.", "r²SCAN relaxation, 7 runs (spin-polarised): from 10 s (9 atoms, 64 k-points, 6 steps) to 1.9 min (36 atoms, 48 k-points, 5 steps) on 16 vCPUs (Intel Xeon), summing to 6.4 min.", "r²SCAN single point with band energies (9 atoms, 384 k-points, bands at 193 k-points, spin-polarised): 30 s on 16 vCPUs (Intel Xeon).", "r²SCAN single point with density of states (9 atoms, 135 k-points, 1,080-point k-mesh for the density of states, spin-polarised): 21 s on 16 vCPUs (Intel Xeon).", "r²SCAN+SOC single point with density of states (9 atoms, 135 k-points, 1,080-point k-mesh for the density of states): 45 s on 16 vCPUs (Intel Xeon).", "Together these used 3.3 vCPU-hours."]}}